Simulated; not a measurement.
{"formula": "Mo0.762Nb0.238Si2", "space_group": "P6_222", "property": "random alloy", "of": {"alloy": "Mo1-xNbxSi2", "x": 0.238}, "method": {"name": "r²SCAN on a special quasirandom cell of 63 atoms, at 0 K and without the entropy of mixing", "program": "The DFT code, and icet 4.0 for the arrangement", "known_error": "We have no test on such alloys, and in our tests on eight alloys of two metals, the mixing energy missed the measured or fitted one by 17 meV per atom on average, and by 48 in Cu–Au."}, "notes": ["Mo and Nb differ by an odd number of valence electrons. The cell has no spin and no defect to compensate that, where a real alloy may trap or compensate its carriers.", "The distances are means over each shared site's 10 nearest atoms.", "The formation energy is relative to bcc Mo, bcc Nb and diamond Si.", "Our list of phases has no other structure of this formula, so none was compared."], "values": {"mixing_energy_meV_per_atom": 6.3, "interaction_parameter_eV_per_shared_site": 0.105, "formation_energy_eV_per_atom": -0.457, "density_g_per_cm3": 6.17, "volume_Å3_per_atom": 13.58, "volume_above_vegards_law_percent": -0.1, "mean_nearest_neighbour_distances_Å": {"Mo–Si": 2.63, "Nb–Si": 2.65}}, "structure": {"cell": {"a": 4.643, "c": 6.546}, "sites": [[{"Mo": 0.762, "Nb": 0.238}, "3c", 0.5, 0, 0], ["Si", "6i", 0.1625, 0.325, 0]], "relaxed_in": "r²SCAN", "starting_structure": "one between the relaxed MoSi2 and NbSi2, both begun in the structure of MoSi2, which is a calculated one from the Materials Project"}, "ground_state": {"method": "r²SCAN", "program": "dft", "energy_above_hull_meV_per_atom": 30}, "notes_on_the_results": {"notes": ["The cell has no gap in r²SCAN, so HSE06 wasn't run.", "Among measured and predicted phases the hull is of MoSi2 (I4/mmm) and NbSi2 (P6_422), and lies 24 meV per atom below the end members in this structure, from which the mixing energy is taken.", "The mixing energy takes the end members on the cell's own k-points, and would be 6.3 meV per atom with them on their usual meshes. In our tests on small cells of metals, the k-points left errors of up to 4 meV per atom in the mixing energy.", "Neither end member was found to have moments, and the cell was calculated without spin. Another cell, which was started with parallel spins on Nb, gave a mixing energy of 6.3 meV per atom, at x = 0.238.", "The structure is the supercell's average, in MoSi2's symmetry, and the atoms lie up to 0.06 Å from its sites. A learned potential took the relaxation's first steps, and DFT finished it."]}, "run_times": {"this_property": ["r²SCAN single point, 9 runs (9 atoms): from 3 s (384 k-points, light settings) to 60 s (784 k-points) on 4 vCPUs, summing to 2.7 min.", "r²SCAN single point, 2 runs (63 atoms, 112 k-points): 1.8 to 2.0 min each on 16 vCPUs (AMD EPYC).", "r²SCAN relaxation, 2 runs (9 atoms, 5 steps): 12 s (384 k-points) and 14 s (245 k-points) on 4 vCPUs (AMD EPYC).", "r²SCAN relaxation, 3 runs (63 atoms, 45 k-points): from 1.9 min (6 steps) to 4.2 min (spin-polarised, 5 steps) on 16 vCPUs (AMD EPYC), summing to 9.6 min.", "r²SCAN single point with band energies, 3 runs (9 atoms): from 5 s (245 k-points, bands at 11 k-points) to 19 s (384 k-points, bands at 152 k-points) on 4 vCPUs (AMD EPYC), summing to 33 s.", "The learned potential PET-MAD, first guess at the structure, which DFT may not use (9 atoms): 14 s on 4 vCPUs (AMD EPYC).", "The learned potential PET-OMat, relaxations of the shaken end members, with the choice of their supercell (63 atoms): 14 s on 4 vCPUs (AMD EPYC).", "icet and the learned potential PET-OMat, search for a special quasirandom structure, and its relaxation to start DFT from (63 atoms): 16 s on 4 vCPUs (AMD EPYC).", "Together these used 3.9 vCPU-hours.", "Its runs, timed or not, include those on its pure end members."]}}